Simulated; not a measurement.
{"formula": "MgGe(SO4)3", "space_group": "R3c", "property": "second-order optical susceptibility", "method": {"name": "r²SCAN perturbation theory to third order, for the electrons at low frequency with the ions held", "program": "The DFT code, with our own scripts for the figures over directions", "known_error": "In our tests on 17 crystals with gaps over 1.5 eV in r²SCAN, a main entry was typically 15% from the one measured with infrared light and at worst 3 times it, in NaNO₂, and small entries were far rougher."}, "notes": ["The response has local fields but no excitons, and keeps r²SCAN's own gap, which is about 3.6 eV on its k-mesh, though a mesh can miss the band edges.", "d is half of χ⁽²⁾, in Voigt's notation with x along a and z along c. Symmetry, and Kleinman's at low frequency, gives the entries that aren't listed, and all change sign in the inverted crystal.", "A powder's d is Kurtz and Perry's root mean square over orientations, which ignores phase matching. The largest d is a size, without its sign.", "Miller's ratio is the powder's d over the cube of the mean linear susceptibility.", "The remaining notes are on the crystal's structure and ground state.", "The gap in r²SCAN is typically 20 to 30% too narrow, by our tests."], "caution": "The crystal's structure or ground state is in some doubt; see the notes after the results.", "structure": {"cell": {"a": 8.139, "c": 22.682}, "sites": [["Mg", "6a", 0, 0, 0.0018], ["Ge", "6a", 0, 0, 0.2024], ["S", "18b", 0.0625, 0.3688, 0.2724], ["O", "18b", 0.0537, 0.2137, 0.5592], ["O", "18b", 0.0902, 0.207, 0.2543], ["O", "18b", 0.1009, 0.463, 0.6242], ["O", "18b", 0.1988, 0.4431, 0.3247]], "relaxed_in": "r²SCAN", "starting_structure": "a calculated one from the Materials Project"}, "values": {"powder_d_pm_per_V": 0.5, "largest_d_with_pump_and_harmonic_polarised_alike_pm_per_V": 0.72, "light_polarised_for_that_d": "along c", "d_pm_per_V": {"d33": 0.72, "d22": 0.47, "d31": 0.15}, "refractive_indices_for_light_polarised": {"across c": 1.581, "along c": 1.588}, "miller_ratio_pm_per_V": 0.145}, "ground_state": {"method": "r²SCAN", "program": "dft", "energy_above_hull_meV_per_atom": 3, "magnetic_order": "none"}, "notes_on_the_results": {"notes": ["The remaining notes are on the crystal's structure and ground state.", "The crystal's relaxation moved far from the starting structure."]}, "run_times": {"this_property": ["r²SCAN DFPT Raman tensors and χ⁽²⁾ with their ground state (34 atoms, 2×2×2 k-mesh, 3×3×3 k-mesh for the density and further k-points of its own for the field's response): 95 s on 16 vCPUs (Intel Xeon)."]}}